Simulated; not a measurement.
{"formula": "Ce3PtIn11", "space_group": "P4/mmm", "property": "a calculation that gave no result", "of": {"calculation": "the Raman spectrum"}, "method": {"name": "the Raman spectrum, for the crystal as relaxed in r²SCAN", "program": "dft"}, "notes": ["The remaining notes are on the crystal's structure and ground state.", "r²SCAN leaves the 4f electron of trivalent Ce at the Fermi level, which can make an insulator a metal. A partly filled 4f shell has several states in r²SCAN, and a calculation can end in one that is up to 0.1 eV per atom above the lowest.", "r²SCAN can give a metal moments that are too large, or that the real one lacks, and can choose the wrong order."], "caution": "The crystal's structure or ground state is in some doubt; see the notes after the results.", "structure": {"cell": {"a": 4.719, "c": 16.9}, "sites": [["Ce", "1a", 0, 0, 0], ["Ce", "2g", 0, 0, 0.2776], ["Pt", "1b", 0, 0, 0.5], ["In", "1c", 0.5, 0.5, 0], ["In", "2h", 0.5, 0.5, 0.2784], ["In", "4i", 0, 0.5, 0.1381], ["In", "4i", 0, 0.5, 0.411]], "relaxed_in": "r²SCAN", "starting_structure": "a calculated one from the Open Quantum Materials Database"}, "ground_state": {"method": "r²SCAN", "program": "dft", "energy_above_hull_meV_per_atom": 0, "magnetic_order": "antiferromagnetic"}, "notes_on_the_results": {"notes": ["The electrons changed their state as the atoms were moved, so the forces give no frequencies.", "The remaining notes are on the crystal's structure and ground state.", "A further run with spin–orbit coupling ended with markedly other moments than the ground state's, which may or may not be the coupling's doing."]}, "run_times": {"this_calculation": ["r²SCAN finite-difference Γ-point phonons with their ground state, stopped by an error (30 atoms, 128 k-points, spin-polarised): 4.7 h on 16 vCPUs (Intel Xeon)."]}}